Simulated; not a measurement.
{"formula": "Ba5PdAu", "space_group": "C2/c", "property": "electric field gradients and quadrupole couplings", "method": {"name": "r²SCAN", "program": "our DFT code", "known_error": "These runs use our DFT code's usual PAW data, as the ground state did."}, "notes": ["The gradients are for atoms at rest. Vzz is the tensor's principal value of largest size. A coupling is the size of eQVzz/h, for the isotope's tabulated quadrupole moment Q (Stone, IAEA, INDC(NDS)-0833, 2021). A site's number counts its element's sites in the structure's order.", "Spin–orbit coupling is left out, which can move the gradients at and beside Au. In our tests it moved some heavy elements' by next to nothing, and Bi's in Bi₂Se₃ by over half.", "The gradients are those of the magnetic state, whose order, uneven filling of the orbitals or slight distortion can give a site a gradient or an asymmetry that the structure's symmetry forbids. Where it makes a site's atoms differ, the largest is given. An NQR line leaves out the hyperfine field of that order, which would split it."], "caution": "Some of these results are doubtful; see the notes after them.", "structure": {"cell": {"a": 12.245, "b": 10.265, "c": 12.046, "beta": 110.53}, "sites": [["Ba", "4e", 0, 0.739, 0.25], ["Ba", "8f", 0.1043, 0.315, 0.149], ["Ba", "8f", 0.188, 0.0388, 0.5084], ["Pd", "4c", 0.25, 0.25, 0], ["Au", "4e", 0, 0.0591, 0.25]], "relaxed_in": "r²SCAN", "starting_structure": "a calculated one from the Alexandria database"}, "values": {"sites": {"Ba1": {"Vzz_1e21_V_per_m2": -7.41, "asymmetry": 0.38, "isotope": "137Ba", "quadrupole_coupling_size_MHz": 42.3, "highest_NQR_line_MHz": 21.6}, "Ba2": {"Vzz_1e21_V_per_m2": 5.17, "asymmetry": 0.6, "isotope": "137Ba", "quadrupole_coupling_size_MHz": 29.5, "highest_NQR_line_MHz": 15.6}, "Ba3": {"Vzz_1e21_V_per_m2": -2.37, "asymmetry": 0.65, "isotope": "137Ba", "quadrupole_coupling_size_MHz": 13.5, "highest_NQR_line_MHz": 7.21}, "Pd": {"Vzz_1e21_V_per_m2": -8.16, "asymmetry": 0.19, "isotope": "105Pd", "quadrupole_coupling_size_MHz": 130, "highest_NQR_line_MHz": 38.8}, "Au": {"Vzz_1e21_V_per_m2": -30.0, "asymmetry": 0.23, "Vzz_axis": "at 87° to its shortest bond (to Ba)", "isotope": "197Au", "quadrupole_coupling_size_MHz": 397, "highest_NQR_line_MHz": 200}}}, "ground_state": {"method": "r²SCAN", "program": "our DFT code", "energy_above_hull_meV_per_atom": 81, "magnetic_order": "ferromagnetic", "kind_of_order_is_decided_in_this_method": false}, "notes_on_the_results": {"notes": ["By Löwdin's projections in our DFT code, Au's d orbitals hold 9.70 electrons, and dxy + dx²−y² − (dxz + dyz)/2 − dz² is −0.03, with z along the axis of Vzz. These counts move charge from anions to cations, so they compare only between sites with like neighbours, and to about 0.03 electron. A positive imbalance makes Vzz more positive, but uneven p orbitals, which aren't counted, often outweigh it.", "The gradient at Pd is what is left of large parts that cancel. In our repeats of gradients over 0.3 × 10²¹ V/m² that passed our other checks, our DFT code's and VASP's sizes differed by over a quarter at 3 of 36 sites of Pd.", "The gradient at Au is less sure than the known error says. Those of linear gold(I) were 11 to 38% too small, and those of square-planar gold(III) up to 1.9 mm/s off, most of all where the measured one is near zero.", "At Ba1, Ba2, Ba3 and Pd, a coarser mesh of k-points may change the gradient by up to a quarter, or by 0.04 × 10²¹ V/m² where it is small.", "The remaining notes are on the crystal's structure and ground state.", "The magnetic order is undecided, since a rougher run with opposed spins, which are slight within the atomic spheres, ended near or below parallel spins and wasn't followed up. DFT often gives a metal weak moments that the real one lacks, so this one's may not be real."]}, "run_times": {"this_property": ["Our DFT code, r²SCAN single point with electric field gradients (14 atoms, 300 k-points, spin-polarised): 3.6 min on 16 vCPUs (Intel Xeon).", "Our DFT code, r²SCAN single point with electric field gradients on a coarser k-mesh as a check (14 atoms, 128 k-points, spin-polarised): 3.4 min on 16 vCPUs (Intel Xeon).", "Our DFT code, r²SCAN single point (14 atoms, 128 k-points, spin-polarised): 3.0 min on 16 vCPUs (Intel Xeon).", "Together these used 2.7 vCPU-hours."]}}